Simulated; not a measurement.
{"formula": "CdS", "space_group": "Fm-3m", "property": "core-level shift in X-ray photoemission", "of": {"line": "S 2p", "reference": "2H-TaS₂, in space group 194"}, "method": {"name": "r²SCAN without spin–orbit coupling, with a core electron taken out of one atom in a supercell of 32 atoms, and the valence electrons relaxed (ΔSCF). Our own script subtracts the reference crystal's result", "program": "VASP 6.6.1, with our DFT code and pydefect 0.10.1 for a charged supercell's images", "known_error": "In our tests on 31 lines of mostly covalent crystals with a gap and no oxygen or halogen, it missed the measured shifts by 0.3 eV on average, usually too high, and by about 0.9 in diamond, AlN and ZnS, while in ionic oxides most shifts were about 1 eV too high."}, "notes": ["The hole leaves the supercell charged. The screening part includes a correction of +0.31 eV for its periodic images, with the electrons' permittivity of 7.8 that our DFT code gives in r²SCAN.", "Counted from the valence band's top, as the known error's measurements of such crystals are too, a shift tells as much of that top as of the atom's charge. Counted from the Fermi level, as most spectra are, the line would lie higher by up to that top's real distance from the conduction band. The top is r²SCAN's, whose error differs between kinds of state, so a small shift between two crystals with unlike tops may be the functional's.", "A positive shift is a higher binding energy than the reference's. The initial-state part is from the level's depth in the ground state, and the screening part is positive where the hole is screened less well than in the reference. Satellites, vibrations and surfaces are left out.", "The level's depth is from the crystal's own cell, and the screening part from two runs of the supercell with the same settings, with the hole and without. There the hole's atom is a species of its own, and the others may have softer PAW files.", "The reference was calculated at its measured structure.", "The remaining notes are on the crystal's structure and ground state.", "A real form can lie above another if it is made at high pressure or temperature. DFT can also misrank two forms, as r²SCAN puts rutile above anatase, and hcp Co above bcc."], "caution": "The crystal's structure or ground state is in some doubt; see the notes after the results.", "values": {"binding_energy_from_the_valence_band_top_eV": 160.29, "binding_energy_shift_eV": -0.52, "initial_state_part_eV": -0.83, "screening_part_eV": 0.3, "counted_from": "the valence band's top", "reference_counted_from": "the Fermi level"}, "structure": {"cell": {"a": 5.453}, "sites": [["Cd", "4a", 0, 0, 0], ["S", "4b", 0.5, 0.5, 0.5]], "relaxed_in": "r²SCAN", "starting_structure": "a calculated one from the Materials Project"}, "ground_state": {"method": "r²SCAN", "program": "our DFT code", "energy_above_hull_meV_per_atom": 80, "magnetic_order": "none"}, "notes_on_the_results": {"notes": ["The remaining notes are on the crystal's structure and ground state.", "The crystal lies 80 meV per atom above another structure of this formula, a measured one (COD 1011054) in space group P6_3mc.", "At its size, the gap in r²SCAN is typically 20 to 40% too narrow, by our tests, and can be under half the real one."]}, "run_times": {"this_property": ["Our DFT code, r²SCAN DFPT permittivity and Born charges with their ground state (2 atoms, 9×9×9 k-mesh, 10×10×10 k-mesh for the field's response in a reduced basis): 34 s on 4 vCPUs (AMD EPYC).", "pydefect, image-charge correction: 2 s on 4 vCPUs (Intel Xeon).", "Its runs, timed or not, include those on its reference."]}}